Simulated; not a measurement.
{"material": "amorphous SiO₂/largely crystalline HfO₂ with an oxide layer of Eu", "family": "dipole layers between amorphous silica and largely crystalline hafnia", "design": {"dopant": "Eu", "codopant": null, "share": 50}, "added_cations_1e14_per_cm2": {"Eu": 7.26}, "method": "Learned potentials made this structure. NEP89 quenched the two films, and PET-MAD relaxed them, and then, with every mass set to 25 u, melted the middle of the stack at 5000 K, held it at 3200 K for 4.5 ps, cooled it to 1400 K in 9 ps and then to 100 K, and relaxed it. r²SCAN in VASP at 420 eV (PAW, Γ point, dipole correction) then relaxed it for up to 12 steps, towards 0.12 eV/Å. Atoms tagged 0 stayed where the potentials put them, and those tagged 2 moved as one body. A threshold shift is the vacuum step of a blank, which is the same stack with a layer of HfO₂, less this stack's. The learned potential is poor for open 4f shells, so it melted Y in place of Eu, and only the DFT relaxation tells the two apart. There Eu is trivalent, with its 4f electrons held in the core, so their levels are left out of the gap. Our DFT code has no PAW file of Eu, Gd or Yb with 4f in the core, so VASP calculated these cells. The undoped ones are our DFT code's.", "check_against_measurements": "This method missed its check: for six elements, differences between mean shifts were 0.32 V off, where 0.25 was allowed and predicting no change gives 0.44. That supports a large change's direction, and not its size. The other quantities are unchecked. No measured shift was compared for Eu.", "limits": "There is no silicon channel, gate metal or fixed charge, and the layer was put at the interface by hand. The potentials have no explicit long-range electrostatics. PET-MAD's energies favour large dipoles more than r²SCAN's do, so it probably exaggerates differences between layers. The slab's free faces can set its gap. The melt's height is fixed by an assumed volume for each oxide, which the added thickness mostly repeats.", "note": "This is one small glass. Its step scatters from glass to glass by 0.6 to 1.2 V, depending on the layer, so only the mean of many is a prediction. A state's shares are of its weight inside VASP's PAW spheres, and another division would give other shares.", "zero_of_the_shifts": "The blank only adds HfO₂ to HfO₂, which should shift nothing, yet its vacuum step lies 0.26 ± 0.05 V from that of the stack with no layer, for an unknown cause. So the zero of these shifts is unsure by about that much, and those from the blank were mostly more negative than the measured ones.", "threshold_shift_of_all_cells_V": {"mean": -0.406, "standard_error": 0.071, "cells": 128, "mean_from_the_stack_with_no_layer": -0.141}, "r2SCAN": {"vacuum_step_hafnia_less_silica_eV": -1.07, "slab_gap_eV": 4.266, "highest_filled_state_shares": {"O": 0.95, "Si": 0.0, "Hf": 0.05, "Eu": 0.0}, "lowest_empty_state_shares": {"O": 0.21, "Si": 0.0, "Hf": 0.74, "Eu": 0.04}, "threshold_shift_V": 0.094, "largest_force_left_eV_per_angstrom": 0.073, "dopants": {"Eu": {"effective_coordination_number": 5.36, "oxygen_bond_angstrom": 2.322, "share_of_its_oxygens_on_Si": 0.42, "share_of_its_oxygens_on_Hf": 0.7}}, "Si_O_Si_bridges": 40, "oxygens_on_one_Si": 16, "O_O_bonds": 0}, "structure_from_the_learned_potentials": {"cell_angstrom": [10.5, 10.5, 29.0], "elements": "O O O O O O Si O Si Si Si O O O O O Si Si Si O O O O O O Si Si Si O O O Si O O O O Si O O O O Si O O O O Si Si O O Si Si O O Si O O O O O Si Si Si Si O O O Si O O O Si O O Hf O O Hf O Hf O O O Hf O Hf O O O O Hf O Hf Hf Hf Hf O O O O O O Hf O O O Hf O Hf O O O O Hf O O Hf Hf O O O Hf O O Hf O Hf O O O Hf Hf O O O Hf Hf O O O O Hf O O O O O Eu O Eu O O O Eu Eu Eu O Eu Eu Eu O O O O", "tags": "10111001101101000101001001100010000101111001000010001111001111100101010121112212222122111221211121121122211112112222121221122112211122122111222111111111111111111111", "positions_angstrom": [[7.59, 2.537, 9.676], [5.072, 6.774, 6.3], [5.591, 9.277, 10.119], [9.45, 3.068, 12.003], [0.172, 8.146, 11.666], [7.881, 7.636, 5.963], [1.552, 8.604, 6.305], [7.846, 8.033, 10.569], [4.806, 5.196, 9.296], [4.148, 9.952, 6.138], [8.562, 2.674, 16.251], [5.132, 3.85, 10.293], [2.979, 3.093, 6.207], [7.258, 10.257, 13.369], [3.766, 5.393, 8.03], [9.77, 1.144, 8.395], [4.413, 2.364, 6.439], [5.689, 0.089, 13.767], [8.202, 1.289, 8.798], [6.384, 5.067, 8.771], [1.189, 4.68, 7.789], [5.832, 3.13, 6.131], [1.603, 10.153, 12.399], [2.469, 7.542, 7.17], [9.342, 5.638, 5.242], [0.762, 6.673, 11.333], [4.449, 9.888, 11.062], [9.357, 4.074, 5.688], [6.7, 7.83, 8.154], [0.802, 9.751, 7.169], [1.057, 6.573, 9.748], [0.252, 5.694, 8.65], [4.373, 0.968, 5.59], [9.897, 6.681, 7.65], [2.63, 5.498, 5.707], [4.35, 6.341, 10.354], [3.447, 0.871, 8.592], [3.78, 5.15, 20.282], [0.748, 9.89, 9.775], [7.644, 4.663, 11.134], [10.106, 5.69, 11.926], [7.42, 2.819, 6.411], [1.883, 1.278, 8.409], [4.919, 0.262, 12.341], [0.444, 3.66, 5.6], [4.423, 2.023, 8.027], [1.805, 4.212, 6.332], [0.62, 0.262, 8.408], [5.622, 1.354, 14.788], [3.784, 10.035, 7.73], [9.432, 7.019, 6.109], [6.34, 7.835, 6.577], [7.439, 9.072, 16.318], [9.834, 4.68, 9.617], [7.008, 8.828, 9.473], [3.691, 8.536, 11.621], [8.34, 2.939, 5.002], [7.462, 1.465, 7.344], [4.517, 6.277, 13.048], [3.629, 0.448, 10.146], [6.77, 3.943, 9.937], [9.315, 4.424, 11.171], [3.794, 6.93, 11.756], [3.541, 6.37, 6.755], [8.438, 3.956, 7.086], [7.738, 10.293, 9.222], [2.795, 9.296, 5.433], [1.62, 2.33, 14.7], [5.598, 9.187, 6.013], [9.54, 10.424, 11.725], [0.24, 7.899, 5.566], [0.469, 9.771, 11.349], [7.692, 3.203, 21.979], [1.664, 3.574, 13.703], [2.364, 7.052, 19.833], [2.813, 1.124, 14.696], [7.692, 10.204, 21.98], [3.854, 1.449, 22.477], [9.169, 1.398, 20.392], [1.188, 6.698, 23.572], [7.736, 1.451, 23.937], [10.22, 6.7, 22.178], [10.22, 3.2, 22.18], [1.586, 2.41, 20.085], [2.483, 4.949, 23.948], [1.189, 3.198, 23.572], [2.12, 2.916, 16.186], [7.305, 7.093, 13.772], [3.759, 1.725, 20.245], [7.736, 4.951, 23.935], [6.443, 3.198, 23.566], [1.547, 5.644, 16.159], [9.106, 4.949, 22.464], [8.512, 3.267, 19.687], [9.467, 9.6, 16.293], [0.826, 4.175, 17.454], [0.042, 1.449, 23.992], [9.112, 5.058, 20.409], [5.033, 9.282, 14.513], [5.296, 1.448, 23.998], [8.832, 8.417, 20.271], [1.01, 9.699, 16.438], [1.189, 10.198, 23.572], [0.042, 4.95, 23.994], [2.442, 6.702, 21.99], [0.975, 5.967, 18.699], [4.51, 3.509, 19.408], [2.9, 7.978, 18.043], [1.459, 7.611, 16.732], [10.218, 10.198, 22.181], [9.069, 4.939, 17.875], [5.911, 9.756, 19.047], [4.967, 10.199, 22.185], [6.443, 6.698, 23.566], [2.483, 1.452, 23.949], [5.296, 8.448, 23.997], [4.188, 2.316, 15.939], [9.106, 1.449, 22.465], [10.077, 3.182, 16.208], [2.441, 3.203, 21.989], [7.693, 6.702, 21.979], [9.38, 6.61, 18.983], [9.085, 10.357, 18.136], [2.484, 8.451, 23.946], [3.855, 8.448, 22.475], [0.022, 3.143, 19.098], [6.297, 7.943, 15.194], [5.296, 4.948, 23.997], [7.735, 8.45, 23.934], [0.883, 8.366, 19.913], [10.114, 10.054, 19.786], [1.542, 9.878, 14.399], [0.042, 8.447, 23.994], [4.967, 3.198, 22.185], [6.515, 3.858, 19.514], [6.443, 10.197, 23.567], [9.106, 8.448, 22.464], [2.13, 7.959, 14.842], [1.381, 0.562, 19.453], [3.962, 8.306, 20.382], [4.967, 6.698, 22.183], [3.854, 4.948, 22.476], [2.441, 10.205, 21.99], [4.553, 0.897, 17.381], [7.87, 2.513, 17.76], [4.883, 3.636, 17.434], [2.207, 6.41, 12.071], [6.745, 0.406, 17.467], [7.323, 6.753, 18.689], [6.191, 4.957, 14.028], [0.4, 1.3, 14.416], [7.554, 3.729, 15.456], [5.849, 6.156, 15.875], [6.524, 8.045, 20.172], [3.695, 10.152, 19.059], [9.048, 1.325, 13.3], [9.952, 9.344, 14.307], [6.831, 4.9, 17.457], [8.481, 8.501, 12.526], [2.682, 5.348, 14.276], [9.925, 7.757, 17.207], [4.407, 3.981, 14.695], [8.471, 1.13, 15.674], [2.462, 3.44, 18.692]]}, "structure_after_r2SCAN": {"cell_angstrom": [10.5, 10.5, 29.0], "elements": "O O O O O O Si O Si Si Si O O O O O Si Si Si O O O O O O Si Si Si O O O Si O O O O Si O O O O Si O O O O Si Si O O Si Si O O Si O O O O O Si Si Si Si O O O Si O O O Si O O Hf O O Hf O Hf O O O Hf O Hf O O O O Hf O Hf Hf Hf Hf O O O O O O Hf O O O Hf O Hf O O O O Hf O O Hf Hf O O O Hf O O Hf O Hf O O O Hf Hf O O O Hf Hf O O O O Hf O O O O O Eu O Eu O O O Eu Eu Eu O Eu Eu Eu O O O O", "tags": "10111001101101000101001001100010000101111001000010001111001111100101010121112212222122111221211121121122211112112222121221122112211122122111222111111111111111111111", "positions_angstrom": [[7.594, 2.557, 9.671], [5.072, 6.774, 6.3], [5.648, 9.285, 10.137], [9.513, 3.194, 11.978], [0.374, 8.228, 11.664], [7.881, 7.636, 5.963], [1.552, 8.604, 6.305], [7.932, 8.004, 10.489], [4.845, 5.243, 9.266], [4.148, 9.952, 6.138], [8.754, 2.838, 16.095], [5.156, 3.92, 10.297], [2.979, 3.093, 6.207], [7.358, 10.265, 13.297], [3.766, 5.393, 8.03], [9.77, 1.144, 8.395], [4.413, 2.364, 6.439], [5.813, 0.15, 13.705], [8.202, 1.289, 8.798], [6.424, 5.072, 8.732], [1.189, 4.68, 7.789], [5.832, 3.13, 6.131], [1.739, 10.331, 12.303], [2.469, 7.542, 7.17], [9.342, 5.638, 5.242], [0.866, 6.732, 11.301], [4.514, 9.955, 11.05], [9.357, 4.074, 5.688], [6.7, 7.83, 8.154], [0.802, 9.751, 7.169], [1.088, 6.58, 9.713], [0.252, 5.694, 8.65], [4.373, 0.968, 5.59], [9.897, 6.681, 7.65], [2.63, 5.498, 5.707], [4.432, 6.457, 10.253], [3.447, 0.871, 8.592], [3.878, 5.41, 20.056], [0.85, 9.85, 9.717], [7.644, 4.71, 11.151], [10.13, 5.826, 11.881], [7.42, 2.819, 6.411], [1.883, 1.278, 8.409], [5.03, 0.358, 12.292], [0.444, 3.66, 5.6], [4.423, 2.023, 8.027], [1.805, 4.212, 6.332], [0.62, 0.262, 8.408], [5.806, 1.393, 14.756], [3.784, 10.035, 7.73], [9.432, 7.019, 6.109], [6.34, 7.835, 6.577], [7.584, 9.209, 16.152], [9.806, 4.722, 9.598], [7.041, 8.821, 9.459], [3.716, 8.626, 11.587], [8.34, 2.939, 5.002], [7.462, 1.465, 7.344], [4.683, 6.416, 12.919], [3.684, 0.496, 10.136], [6.791, 3.972, 9.927], [9.345, 4.534, 11.16], [3.879, 7.024, 11.67], [3.541, 6.37, 6.755], [8.438, 3.956, 7.086], [7.745, 10.296, 9.207], [2.795, 9.296, 5.433], [1.8, 2.548, 14.423], [5.598, 9.187, 6.013], [9.666, 10.497, 11.588], [0.24, 7.899, 5.566], [0.613, 9.85, 11.297], [7.786, 3.488, 21.754], [1.86, 3.715, 13.34], [2.509, 7.291, 19.62], [2.979, 1.328, 14.518], [7.785, 10.489, 21.754], [3.947, 1.734, 22.251], [9.259, 1.664, 20.191], [1.282, 6.983, 23.346], [7.829, 1.736, 23.711], [10.314, 6.985, 21.952], [10.313, 3.485, 21.954], [1.672, 2.75, 19.882], [2.576, 5.234, 23.722], [1.282, 3.483, 23.346], [2.335, 3.307, 15.83], [7.486, 7.153, 13.714], [3.844, 2.031, 20.051], [7.829, 5.236, 23.709], [6.536, 3.483, 23.34], [1.586, 5.907, 15.999], [9.199, 5.234, 22.238], [8.595, 3.492, 19.533], [9.591, 9.789, 16.181], [0.903, 4.463, 17.276], [0.136, 1.734, 23.767], [9.154, 5.319, 20.181], [5.128, 9.357, 14.444], [5.39, 1.733, 23.772], [9.023, 8.66, 20.07], [1.146, 9.924, 16.325], [1.282, 10.483, 23.347], [0.135, 5.235, 23.768], [2.536, 6.987, 21.765], [1.075, 6.24, 18.574], [4.596, 3.755, 19.178], [3.095, 8.1, 17.823], [1.591, 7.848, 16.574], [10.312, 10.483, 21.955], [9.284, 5.246, 17.572], [5.976, 10.024, 18.847], [5.06, 10.484, 21.959], [6.536, 6.982, 23.34], [2.577, 1.737, 23.723], [5.389, 8.732, 23.772], [4.317, 2.511, 15.738], [9.199, 1.734, 22.239], [10.272, 3.32, 16.091], [2.534, 3.488, 21.763], [7.787, 6.988, 21.753], [9.481, 6.843, 18.756], [9.227, 10.579, 17.976], [2.577, 8.736, 23.72], [3.948, 8.733, 22.249], [0.102, 3.48, 18.952], [6.432, 8.043, 15.076], [5.389, 5.233, 23.771], [7.828, 8.735, 23.708], [1.147, 8.749, 19.635], [10.26, 10.315, 19.608], [1.688, 10.101, 14.306], [0.135, 8.732, 23.768], [5.06, 3.484, 21.959], [6.591, 4.064, 19.306], [6.536, 10.482, 23.341], [9.2, 8.734, 22.238], [2.256, 8.205, 14.713], [1.444, 0.927, 19.264], [4.08, 8.543, 20.187], [5.061, 6.983, 21.957], [3.947, 5.233, 22.25], [2.534, 10.49, 21.764], [4.56, 1.142, 17.211], [8.029, 2.761, 17.591], [4.983, 3.833, 17.211], [2.321, 6.443, 11.99], [6.796, 0.636, 17.208], [7.45, 6.988, 18.445], [6.457, 5.056, 13.7], [0.574, 1.51, 14.285], [7.779, 3.848, 15.219], [5.885, 6.281, 15.664], [6.592, 8.285, 19.962], [3.67, 10.398, 18.88], [9.152, 1.392, 13.225], [10.107, 9.597, 14.192], [6.978, 5.086, 17.224], [8.653, 8.531, 12.445], [2.904, 5.406, 14.226], [10.058, 7.976, 17.038], [4.682, 4.019, 14.41], [8.65, 1.279, 15.565], [2.544, 3.716, 18.443]]}, "run_times": ["melt and quench of 2 cells with the learned potential PET-MAD, 64 runs (164 atoms): 2,331 to 5,099 s each on 4 vCPUs (AMD EPYC, Intel Xeon).", "r²SCAN relaxation in VASP, 128 runs (164 atoms): 930 to 4,250 s each on 16 vCPUs (AMD EPYC, Intel Xeon).", "HSE06 single point in VASP, 4 runs (164 atoms): 1,273 to 1,551 s each on 16 vCPUs (AMD EPYC)."]}